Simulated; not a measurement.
{"title": "On bare CaO(100), TiCl₄ converts the oxide: one Ca atom leaves with Cl ligands, and the rest of the reagent stays", "sort": "conversion", "process": "A model of a step in thermal atomic layer etching. Materials and reagents are varied systematically, so this pair needn't be a known or workable etch.", "surface": "bare CaO(100). The reacting atom is one of the top Ca atoms, chosen for its low coordination. It starts with 5 O as neighbours.", "notation": "Each energy is that of its equation's right side less the left, so it's negative where energy is released. What isn't in square brackets is a gas.", "series": [{"series": "On oxides, TiCl₄ converts the oxide: a metal atom leaves with Cl ligands, and the rest of the reagent stays", "what_changes": "the surface", "here": "bare CaO(100)"}, {"series": "On the (100) face of a rock-salt oxide, TiCl₄ converts the oxide: a metal atom leaves with Cl ligands, and the rest of the reagent stays", "what_changes": "the compound", "here": "CaO"}, {"series": "On bare CaO(100), a reagent converts the oxide: one Ca atom leaves with Cl ligands, and the rest of the reagent stays", "what_changes": "the reagent", "here": "TiCl₄"}, {"series": "On bare CaO(100), MCl₄ converts the oxide: one Ca atom leaves with Cl ligands, and the rest of the reagent stays", "what_changes": "the central atom M", "here": "Ti"}], "method": {"slab": "The slab was cut from the crystal, at r²SCAN+rVV10's lattice, as a stoichiometric and nonpolar one whose ending the learned potential PET-MAD chose. Both its sides were relaxed in r²SCAN+rVV10 before its lowest atoms were held. For this record DFT relaxed all but the 24 held atoms of the slab's 96 (Ca₄₈O₄₈), in a periodic cell of 12.19 by 12.19 Å at 67° (1.37 nm²) that is 27.5 Å high.", "dft": "Plane-wave PAW DFT in our DFT code, with a cutoff of 570 eV (around which the plane waves fade out), the Γ point alone, Gaussian smearing of 0.02 eV and a dipole correction. Each gas is one molecule in a box, at the same cutoff. Structures were converged on r²SCAN+rVV10's own forces, to 0.03 eV/Å unless a doubt says otherwise, by our optimiser, in which a learned potential only chooses the next point. Each energy is then a single point with a search for lower electronic states, magnetic ones included. The values in HSE06-D3(BJ), rev-vdW-DF2, RPBE and ωB97M-V are such single points on r²SCAN+rVV10's structures, and not those methods' own minima or saddles. RPBE has no dispersion term, so can put a state that dispersion binds, as it does a large adsorbed molecule, far too high.", "search": "Each changed surface was searched with the potential PET-MAD-S 1.6, learned from r²SCAN without spin, with D3(BJ) added, in 480 relaxations from random starts, short hot dynamics, ligands placed anew and hops of anions. Only forms in which every ligand is whole and bonded to some metal atom or the new centre, and no other metal atom has moved by over 1.6 Å, were counted. Those counts include a deeper search, from new starts and with more moves of anions, for the surface with 1 Ti in place of its Ca atom, and 2 Cl adsorbed. Molecules' shapes and spins were searched with the learned potential OrbMol-v2. DFT relaxed the lowest one or few of each, and its own lowest is given. A lower form may exist."}, "known_errors": ["This sort of step hasn't been checked against measurements on surfaces.", "A search with twice the effort and another seed led DFT to a form of one of the changed surfaces over 0.1 eV lower in 11 of 46 repeated cases (by up to 1.33 eV). Those repeats were made without any deeper search. On halides, slabs with 1.5 to 2.1 times the atoms changed 12 cases' energies by 0.076 eV on average (2.1% of their mean size), and by at most 0.22. VASP, on the same structures and where it found the same total moments, changed 26 cases' energies by 0.035 eV on average (1.3% of their mean size), and by at most 0.18. A finer k-mesh changed 24 cases' energies by 0.007 eV on average (0.2% of their mean size), and by at most 0.08.", "With two or more ligands on the atom, one search alone can miss a far lower form. ", "Molecules and crystals passed our check of the changes between like cases, against measured or tabulated enthalpies, which include the vibrations that these energies lack. r²SCAN+rVV10's mean errors, with their shares of the enthalpies' mean size, were 0.17 eV (5%) for 19 sublimations of halides, 0.10 eV (9%) for 13 gaseous dimers and adducts, 0.31 eV (33%) for 9 gas reactions that each exchange two to four F for Cl (half of it from InF₃ alone) and 0.33 eV (35%) for 4 reactions that form gaseous acetylacetonates. In the first two groups its values mostly lie above the enthalpies. On r²SCAN+rVV10's structures the four shares were 4, 8, 50 and 52% in HSE06-D3(BJ); 11, 10, 39 and 46% in rev-vdW-DF2; 43, 42, 41 and 53% in RPBE; 4, 5, 35 and 24% in ωB97M-V.", "Energies are electronic ones, extrapolated to no smearing, with no zero-point, thermal or entropy terms and no spin–orbit coupling. They hold for this slab and coverage, and the slab's size wasn't varied for this case.", "These are differences between minima. No barrier was calculated, nor any decomposition of the ligands, and each gas is the one written molecule, though some would condense or form larger ones.", "A conversion counts from the free reagent and the bare surface, so it includes the binding of all that stays. The merely adsorbed reagent may lie far lower, so a negative value doesn't show that the oxide is etched."], "values": [{"quantity": "energy of the conversion", "definition": "[the starting surface] + TiCl₄ → [the surface with 1 Ti in place of its Ca atom, and 2 Cl adsorbed] + CaCl₂", "eV": {"r²SCAN+rVV10": -2.17, "HSE06-D3(BJ)": -2.48, "rev-vdW-DF2": -1.81, "RPBE": -1.98, "ωB97M-V": -2.45}, "agreement": "The 4 methods with dispersion agree on the sign, and span 0.67 eV, or 31% of r²SCAN+rVV10's value. RPBE, without dispersion, has the same sign as r²SCAN+rVV10."}], "states": {"about": "All of these are r²SCAN+rVV10's, unless a key names another method. An atom's number is its place in the cell, and a bonded neighbour is any atom within about 1.3 times the sum of the covalent radii. A slab's gap and edges are those of the whole thin slab at its k-points, surface states and underside included, so they aren't the material's own. Where a molecule has no bound empty level, its LUMO is a state of its box. The dipole is the whole cell's, and is positive where its positive end is on top. Numbers differ from state to state. Positions are those of the reacting atom, its ligands and their bonded neighbours, or of the atoms around a vacancy, with the vacuum along +z.", "each": [{"state": "the starting surface", "formula": "Ca₄₈O₄₈", "bonded_neighbours_Å": {"Ca41": "O55 2.35, O77 2.39, O81 2.39, O76 2.39, O79 2.39"}, "bonds_that_tie_it_to_the_surface_Å": {"Ca41": [2.35, 2.39, 2.39, 2.39, 2.39]}, "bader_charges_e": {"Ca41": 1.54}, "gap_eV": {"r²SCAN+rVV10": 3.33, "HSE06-D3(BJ)": 4.01}, "band_edges_from_the_vacuum_eV": {"r²SCAN+rVV10": {"highest_filled": -4.25, "lowest_empty": -0.92}, "HSE06-D3(BJ)": {"highest_filled": -4.85, "lowest_empty": -0.83}}, "dipole_e_Å": 0.01, "positions_Å": "Ca41 8.44 5.63 13.12; O55 8.44 5.63 10.77; O76 10.78 5.16 13.09; O77 8.91 7.97 13.09; O79 7.97 3.28 13.09; O81 6.09 6.09 13.09"}, {"state": "TiCl₄", "formula": "TiCl₄", "bonded_neighbours_Å": {"Ti1": "Cl3 2.17, Cl4 2.17, Cl5 2.17, Cl2 2.17"}, "bader_charges_e": {"Ti1": 2.03, "Cl5": -0.51}}, {"state": "the surface with 1 Ti in place of its Ca atom, and 2 Cl adsorbed", "formula": "Ca₄₇TiO₄₈Cl₂", "other_starts_relaxed_by_dft_lie_higher_by_eV": [0.11, 0.24], "bonded_neighbours_Å": {"Ti96": "O54 1.88, O80 1.90, O76 1.90, O78 2.04, O75 2.04"}, "bonds_that_tie_it_to_the_surface_Å": {"Ti96": [1.88, 1.9, 1.9, 2.04, 2.04]}, "ligands'_bonds_to_metal_atoms_Å": ["Cl: Cl97–Ca44 2.70, Cl97–Ca45 2.83", "Cl: Cl98–Ca39 2.70, Cl98–Ca40 2.83"], "bader_charges_e": {"Ti96": 2.24, "Cl97": -0.85, "Cl98": -0.85, "sum over the ligands": -1.69}, "gap_eV": {"r²SCAN+rVV10": 3.37, "HSE06-D3(BJ)": 4.01}, "band_edges_from_the_vacuum_eV": {"r²SCAN+rVV10": {"highest_filled": -6.27, "lowest_empty": -2.91}, "HSE06-D3(BJ)": {"highest_filled": -6.92, "lowest_empty": -2.9}}, "dipole_e_Å": -1.54, "positions_Å": "Ca39 9.42 10.43 13.31; Ca40 11.13 7.54 13.32; Ca44 3.62 6.57 13.31; Ca45 5.63 3.87 13.32; O54 8.46 5.59 10.82; O75 10.42 5.21 13.00; O76 8.81 7.47 12.88; O78 8.05 3.63 13.00; O80 6.59 5.99 12.88; Ti96 8.44 5.62 12.71; Cl97 4.88 5.55 15.48; Cl98 9.88 8.88 15.48"}, {"state": "CaCl₂", "formula": "CaCl₂", "bonded_neighbours_Å": {"Ca1": "Cl2 2.46, Cl3 2.46"}, "bader_charges_e": {"Ca1": 1.63, "Cl2": -0.82, "Cl3": -0.82}, "homo_lumo_gap_eV": {"r²SCAN+rVV10": 5.06, "HSE06-D3(BJ)": 5.44}, "positions_Å": "Ca1 8.01 8.01 8.50; Cl2 9.65 7.06 6.94; Cl3 6.36 8.93 10.07"}]}, "run_times": ["r²SCAN+rVV10 relaxation in our DFT code, with the learned potential PET-MAD choosing the steps, 4 runs (96 to 98 atoms): 33 to 179 s each on 16 vCPUs (AMD EPYC, Intel Xeon).", "r²SCAN+rVV10 single point in our DFT code, with a search for lower electronic states, 4 runs (96 to 98 atoms): 51 to 127 s each on 16 vCPUs (AMD EPYC).", "search for low forms with the learned potential PET-MAD and D3(BJ), 4 runs (97 to 98 atoms): 1,175 to 1,870 s each on 16 vCPUs (AMD EPYC, Intel Xeon).", "search for low forms with the learned potential PET-MAD and D3(BJ) (96 atoms): 1,881 s on 32 vCPUs (AMD EPYC).", "rev-vdW-DF2 single point in our DFT code, with a search for lower electronic states, 2 runs (96 to 98 atoms): 46 to 73 s each on 16 vCPUs (AMD EPYC).", "RPBE single point in our DFT code, with a search for lower electronic states, 2 runs (96 to 98 atoms): 28 to 54 s each on 16 vCPUs (AMD EPYC).", "HSE06-D3(BJ) single point in our DFT code, with a search for lower electronic states (96 atoms): 23 s on one H200.", "ωB97M-V single point in our DFT code, with a search for lower electronic states (96 atoms): 26 s on one H200.", "search for a molecule's low forms with the learned potential OrbMol-v2, 2 runs (3 to 5 atoms): 7 to 16 s each on 8 vCPUs (AMD EPYC).", "r²SCAN+rVV10 relaxation of a molecule in our DFT code, with the learned potential OrbMol-v2 choosing the steps, 2 runs (3 to 5 atoms): 15 to 28 s each on 16 vCPUs (AMD EPYC).", "r²SCAN+rVV10 single point of a molecule in our DFT code, with a search for lower electronic states, 2 runs (3 to 5 atoms): 36 to 44 s each on 8 vCPUs (AMD EPYC).", "rev-vdW-DF2 single point of a molecule in our DFT code, with a search for lower electronic states, 2 runs (3 to 5 atoms): 26 to 27 s each on 8 vCPUs (AMD EPYC).", "RPBE single point of a molecule in our DFT code, with a search for lower electronic states, 2 runs (3 to 5 atoms): 11 s each on 8 vCPUs (AMD EPYC).", "HSE06-D3(BJ) single point of a molecule in our DFT code, with a search for lower electronic states (5 atoms): 10 s on one H100.", "ωB97M-V single point of a molecule in our DFT code, with a search for lower electronic states (5 atoms): 16 s on one H200.", "HSE06-D3(BJ) single point in our DFT code, with a search for lower electronic states (98 atoms): 463 s on 16 vCPUs (Intel Xeon).", "ωB97M-V single point in our DFT code, with a search for lower electronic states (98 atoms): 683 s on 16 vCPUs (AMD EPYC).", "HSE06-D3(BJ) single point of a molecule in our DFT code, with a search for lower electronic states (3 atoms): 29 s on 8 vCPUs (AMD EPYC).", "ωB97M-V single point of a molecule in our DFT code, with a search for lower electronic states (3 atoms): 61 s on 8 vCPUs (AMD EPYC)."]}